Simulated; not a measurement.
{"formula": "Li5Fe5Si7O24", "space_group": "P1", "property": "magnetic ground state among collinear orders", "method": {"name": "r²SCAN+U (U = 2.5 eV on Fe)", "program": "dft", "known_error": "On oxides and halides with a U in our tests, it told rightly whether a magnet has a net moment or is an antiferromagnet in 158 of 184, missed measured ordered moments by 0.3 μB on average, and gave an order to 10 of 11 that really have none."}, "notes": ["The moments are spins alone, and a site's is that within a sphere whose radius is about 0.4 of its atom's shortest bond.", "A label such as Fe1 counts that element's sites, in the structure's order.", "In our tests on oxides, the gap in r²SCAN with a U missed measured ones by 0.5 eV on average, and was about as often too wide as too narrow."], "caution": "Some of these results are doubtful; see the notes after them.", "structure": {"cell": {"a": 7.705, "b": 7.788, "c": 9.352, "alpha": 88.24, "beta": 89.58, "gamma": 89.2}, "sites": [["Li", "1a", 0, 0, 0], ["Li", "1a", 0.0939, 0.6732, 0.7279], ["Li", "1a", 0.302, 0.2614, 0.2687], ["Li", "1a", 0.5035, 0.5098, 0.2642], ["Li", "1a", 0.7858, 0.2366, 0.9842], ["Fe", "1a", 0.1008, 0.1074, 0.73], ["Fe", "1a", 0.3841, 0.1835, -0.0046], ["Fe", "1a", 0.6046, 0.3949, 0.5242], ["Fe", "1a", 0.8814, 0.3221, 0.254], ["Fe", "1a", 0.9588, 0.616, 0.9909], ["Si", "1a", 0.1315, 0.8198, 0.4718], ["Si", "1a", 0.1828, 0.4128, 0.4893], ["Si", "1a", 0.3708, 0.5964, 0.0104], ["Si", "1a", 0.4353, 0.8792, 0.2497], ["Si", "1a", 0.6553, 0.6868, 0.7729], ["Si", "1a", 0.6839, 0.0848, 0.7562], ["Si", "1a", 0.8361, 0.9052, 0.2418], ["O", "1a", 0.0858, 0.322, 0.3589], ["O", "1a", 0.1212, 0.6135, 0.5113], ["O", "1a", 0.1255, 0.9046, 0.6261], ["O", "1a", 0.1535, 0.3166, 0.6414], ["O", "1a", 0.1943, 0.6365, 0.9241], ["O", "1a", 0.2041, 0.0897, 0.9066], ["O", "1a", 0.3134, 0.8608, 0.3907], ["O", "1a", 0.3817, 0.4033, 0.4293], ["O", "1a", 0.3754, 0.4041, 0.0864], ["O", "1a", 0.3951, 0.0634, 0.1753], ["O", "1a", 0.3894, 0.7148, 0.1529], ["O", "1a", 0.5432, 0.6266, 0.9153], ["O", "1a", 0.5799, 0.185, 0.8826], ["O", "1a", 0.5963, 0.5806, 0.6397], ["O", "1a", 0.6157, 0.8904, 0.7456], ["O", "1a", 0.6392, 0.8541, 0.2901], ["O", "1a", 0.6713, 0.1847, 0.6048], ["O", "1a", 0.7105, 0.432, 0.3488], ["O", "1a", 0.8417, 0.1006, 0.1766], ["O", "1a", 0.8598, 0.6563, 0.8097], ["O", "1a", 0.8798, 0.0887, 0.8237], ["O", "1a", 0.9028, 0.4125, 0.0707], ["O", "1a", 0.9123, 0.7993, 0.1089], ["O", "1a", 0.9647, 0.8784, 0.3775]], "relaxed_in": "r²SCAN+U (U = 2.5 eV on Fe)", "starting_structure": "a calculated one from the Alexandria database"}, "values": {"magnetic_order": "ferrimagnetic", "kind_of_order_is_decided_in_this_method": false, "net_moment_μB_per_formula_unit": 5.0, "magnetisation_T": 0.1, "site_moments_μB": {"Fe1": 3.78, "Fe2": -3.72, "Fe3": 3.77, "Fe4": -3.69, "Fe5": 3.71, "O1": -0.1, "O3": 0.1, "O4": 0.12, "O5": 0.1, "O8": 0.09, "O9": -0.09, "O10": -0.1, "O13": -0.13, "O14": 0.13, "O17": 0.12, "O19": -0.08, "O20": 0.13, "O21": 0.1, "O22": 0.04, "O23": 0.11}, "list_of_orders": [{"order": "spins opposed in all of the Fe3–Fe4 pairs at 3.36 Å, all of the Fe4–Fe5 pairs at 3.37 Å, all of the Fe1–Fe2 pairs at 3.39 Å, all of the Fe1–Fe5 pairs at 4.60 Å, none of the Fe2–Fe5 pairs at 4.66 Å and none of the Fe1–Fe3 pairs at 4.80 Å", "energy_meV_per_magnetic_atom": -123}, {"order": "spins opposed in all of the Fe3–Fe4 pairs at 3.36 Å, all of the Fe4–Fe5 pairs at 3.37 Å, all of the Fe1–Fe2 pairs at 3.39 Å, none of the Fe1–Fe5 pairs at 4.60 Å, all of the Fe2–Fe5 pairs at 4.66 Å and all of the Fe1–Fe3 pairs at 4.80 Å", "energy_meV_per_magnetic_atom": -122}, {"order": "the ground state's order (spins opposed in all of the Fe3–Fe4 pairs at 3.36 Å, all of the Fe4–Fe5 pairs at 3.37 Å, all of the Fe1–Fe2 pairs at 3.39 Å, none of the Fe1–Fe5 pairs at 4.60 Å, all of the Fe2–Fe5 pairs at 4.66 Å and none of the Fe1–Fe3 pairs at 4.80 Å)", "energy_meV_per_magnetic_atom": -122}, {"order": "parallel spins", "energy_meV_per_magnetic_atom": 0}]}, "ground_state": {"method": "r²SCAN+U", "program": "dft", "energy_above_hull_meV_per_atom": 88}, "notes_on_the_results": {"notes": ["By their coarse meshes of k-points, the list's energies can be several meV off.", "The crystal's relaxation moved far from the starting structure.", "The magnetic order is undecided, since the lowest states are too close to rank with confidence. One of them has opposed spins and no net moment, and the values are for another. Spins are opposed in all of the Fe3–Fe4 pairs at 3.35 Å and in all of the Fe4–Fe5 pairs at 3.36 Å.", "No state is clearly lower than this one, of those found from 45 collinear starts. The list's distances and energies, per Fe, are from rougher runs with fewer k-points, on the structure relaxed from parallel spins. With the two compared states relaxed and with the full k-points, this state lies 131 meV per Fe below parallel spins. The list leaves out further states, from −121 up."]}}